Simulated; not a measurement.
{"formula": "K2HgBrCl3", "space_group": "R-3m", "property": "spin–orbit splittings at the band edges", "method": {"name": "r²SCAN with spin–orbit coupling", "program": "dft", "known_error": "In our tests on 11 semiconductors with no atom heavier than tellurium, r²SCAN's split-off energies were typically 5% under the measured ones (in Carrier and Wei, arXiv:cond-mat/0403409), while its gaps are usually too narrow, and its spin splittings have had only one test against measurement (Sakano et al., arXiv:1205.3005)."}, "notes": ["The bands, and so the gap, were made self-consistent with spin–orbit coupling, with no atom moved.", "The crystal has an inversion, which with time reversal keeps every level twofold, so no band's spins are split.", "The remaining notes are on the crystal's structure and ground state.", "The gap of a halide in r²SCAN+rVV10 is typically 25 to 35% too narrow, by our tests.", "With spin–orbit coupling a gap in r²SCAN+rVV10 is usually too narrow, so it needn't be nearer the real one than the gap without."], "values": {"r²SCAN_gap_without_the_coupling_eV": 3.04, "r²SCAN_gap_with_the_coupling_eV": 2.93, "valence_top_at": "Γ", "conduction_bottom_at": "Γ", "valence_spin_splitting_meV": 0, "valence_spin_splitting_coefficient_α_eV_Å": 0, "conduction_spin_splitting_meV": 0, "conduction_spin_splitting_coefficient_α_eV_Å": 0}, "structure": {"cell": {"a": 8.505, "c": 21.884}, "sites": [["K", "3a", 0, 0, 0], ["K", "9d", 0.5, 0, 0.5], ["Hg", "6c", 0, 0, 0.3814], ["Br", "6c", 0, 0, 0.2612], ["Cl", "18h", 0.163, 0.837, 0.582]], "relaxed_in": "r²SCAN+rVV10", "starting_structure": "a calculated one from the Alexandria database"}, "ground_state": {"method": "r²SCAN+rVV10", "program": "dft", "energy_above_hull_meV_per_atom": 74, "magnetic_order": "none"}, "notes_on_the_results": {"notes": ["Without the coupling, neither edge is a threefold level that lies clear of the other bands, so no split-off energy is given."]}, "run_times": {"this_property": ["r²SCAN single point, 2 runs (14 atoms): 5 s (3×3×3 k-mesh) and 9 s (108 k-points) on 4 vCPUs (AMD EPYC).", "r²SCAN single point with band energies (14 atoms, 3×3×3 k-mesh, bands at 35 k-points): 4 s on 16 vCPUs (AMD EPYC).", "r²SCAN single point with band energies (14 atoms, 3×3×3 k-mesh, bands at 3 k-points): 5 s on 4 vCPUs (AMD EPYC).", "r²SCAN+SOC single point with band energies (14 atoms, 3×3×3 k-mesh, with a search for the band edges over many further k-points): 14 s on 16 vCPUs (Intel Xeon).", "Together these used 6.1 vCPU-minutes."]}}